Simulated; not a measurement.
{"formula": "Cu3PdO6", "space_group": "P2/m", "property": "magnetocrystalline anisotropy and orbital moments", "method": {"name": "r²SCAN with spin–orbit coupling, by second variation with a local stand-in for r²SCAN's exchange–correlation kernel in the spins' response", "program": "dft", "known_error": "On 20 ferromagnetic metals in our tests, given their measured structures and orders, it had the measured easy direction for 15 and the anisotropy constant within a factor of two for 10, but another order can reverse its sign."}, "notes": ["These values belong to the calculated collinear order, which may well not be the real one, and another order would have others.", "The finest k-mesh has 3,072 points, with 66 empty bands and a smearing of 0.1 eV.", "An element's sites are numbered as they come in the structure.", "The remaining notes are on the crystal's structure and ground state.", "r²SCAN binds monovalent Cu in oxides too weakly against divalent Cu and the metal, by about 0.1 eV for each Cu atom in our test against measurement. So it makes Cu₂O unstable against CuO and Cu, though the real one is stable.", "Without a U, r²SCAN can turn an insulating oxide or halide with moments into a metal.", "r²SCAN can give a metal moments that are too large, or that the real one lacks, and can choose the wrong order."], "caution": "The crystal's structure or ground state is in some doubt; see the notes after the results.", "values": {"anisotropy_constant_MJ_per_m3": null}, "structure": {"cell": {"a": 5.831, "b": 3.021, "c": 6.056, "beta": 109.15}, "sites": [["Cu", "1a", 0, 0, 0], ["Cu", "1e", 0.5, 0.5, 0], ["Cu", "1f", 0, 0.5, 0.5], ["Pd", "1g", 0.5, 0, 0.5], ["O", "2m", 0.1262, 0, 0.3334], ["O", "2m", 0.2887, 0, 0.965], ["O", "2n", 0.402, 0.5, 0.662]], "relaxed_in": "r²SCAN", "starting_structure": "a calculated one from the Alexandria database"}, "ground_state": {"method": "r²SCAN", "program": "dft", "energy_above_hull_meV_per_atom": 53, "magnetic_order": "ferromagnetic", "kind_of_order_is_decided_in_this_method": false}, "notes_on_the_results": {"notes": ["None of the figures below is given as a value, since it is an oxide or a halide that comes out as a metal, which is often false and then spoils the anisotropy.", "Spin–orbit coupling is added to the collinear state by second variation. In r²SCAN the spin moments within atomic spheres are Cu1 −0.04, Cu2 0.76, Cu3 0.67, O3 0.16, O2 0.17, O1 0.17 μB. The net spin moment gives μ₀M = 0.28 T.", "The easiest direction comes out as [−0.58 0 1]. Spins along b cost 0.0181 meV per magnetic atom more, and along [1 0 0.72], the hardest, 0.2918. The barrier between the first two is K = 0.058 MJ/m³, to within about 0.004 from the k-points and their smearing.", "Orbital moments within atomic spheres, in second variation, with the spins along [−0.58 0 1] and then along b, and positive where parallel to the atom's spin: Cu1 0.000 and 0.008; Cu2 0.039 and 0.042; Cu3 0.038 and 0.038; O3 0.002 and 0.002 μB.", "The remaining notes are on the crystal's structure and ground state.", "The crystal's relaxation moved far from the starting structure.", "The crystal's relaxation began in space group Cmmm with 10 atoms in the primitive cell, and didn't keep that symmetry.", "The magnetic order is undecided, since an order that lay near or below parallel spins in rougher runs has no final run on this structure."]}, "run_times": {"this_property": ["r²SCAN single point with force-theorem magnetic anisotropy, 2 runs (10 atoms, 384 k-points, spin-polarised): 29 s and 95 s (3,072-point k-mesh for the non-self-consistent bands) on 16 vCPUs (AMD EPYC).", "pymatgen, Ewald sums of magnetic dipoles: 1 s on 4 vCPUs (AMD EPYC).", "Together these used 33 vCPU-minutes."]}}